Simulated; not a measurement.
{"formula": "Cs2NaAs7", "space_group": "P2_1/c", "property": "spin–orbit splittings at the band edges", "method": {"name": "r²SCAN with spin–orbit coupling", "program": "dft", "known_error": "In our tests on 11 semiconductors with no atom heavier than tellurium, r²SCAN's split-off energies were typically 5% under the measured ones (in Carrier and Wei, arXiv:cond-mat/0403409), while its gaps are usually too narrow, and its spin splittings have had only one test against measurement (Sakano et al., arXiv:1205.3005)."}, "notes": ["The bands, and so the gap, were made self-consistent with spin–orbit coupling, with no atom moved.", "The crystal has an inversion, which with time reversal keeps every level twofold, so no band's spins are split.", "Coordinates of k are in the reciprocal axes of the conventional cell.", "The remaining notes are on the crystal's structure and ground state.", "The gap in r²SCAN+rVV10 is typically 20 to 30% too narrow, by our tests."], "structure": {"cell": {"a": 11.72, "b": 10.852, "c": 10.196, "beta": 89.92}, "sites": [["Cs", "4e", 0.0119, 0.2014, 0.0374], ["Cs", "4e", 0.2626, 0.495, 0.1489], ["Na", "4e", 0.4645, 0.697, 0.5573], ["As", "4e", 0.0934, -0.0013, 0.3226], ["As", "4e", 0.2109, 0.6551, 0.7159], ["As", "4e", 0.2191, 0.1677, 0.3119], ["As", "4e", 0.2565, 0.5478, 0.5124], ["As", "4e", 0.3289, 0.1359, 0.1006], ["As", "4e", 0.3887, 0.6376, 0.8338], ["As", "4e", 0.4165, 0.0765, 0.3136]], "relaxed_in": "r²SCAN+rVV10", "starting_structure": "a measured one from the Crystallography Open Database"}, "values": {"r²SCAN_gap_without_the_coupling_eV": 1.76, "r²SCAN_gap_with_the_coupling_eV": 1.76, "valence_top_at": "Γ", "conduction_bottom_at": "near k = (0.25, 0, 0.08)", "valence_spin_splitting_meV": 0, "valence_spin_splitting_coefficient_α_eV_Å": 0, "conduction_spin_splitting_meV": 0, "conduction_spin_splitting_coefficient_α_eV_Å": 0}, "ground_state": {"method": "r²SCAN+rVV10", "program": "dft", "energy_above_hull_meV_per_atom": 0, "magnetic_order": "none"}, "notes_on_the_results": {"notes": ["Without the coupling, neither edge is a threefold level that lies clear of the other bands, so no split-off energy is given."]}, "run_times": {"this_property": ["r²SCAN single point (40 atoms, 8 k-points): 59 s on 4 vCPUs (Intel Xeon).", "r²SCAN single point (40 atoms, 36 k-points): 15 s on 16 vCPUs (AMD EPYC).", "r²SCAN single point with band energies, 3 runs (40 atoms, 8 k-points): from 16 s (bands at 10 k-points) to 39 s (bands at 35 k-points) on 16 vCPUs (AMD EPYC), summing to 82 s.", "r²SCAN+SOC single point with band energies (40 atoms, 8 k-points, with a search for the band edges over many further k-points): 65 s on 16 vCPUs (AMD EPYC).", "Together these used 47 vCPU-minutes."]}}